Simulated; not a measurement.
{"formula": "C18H20O4", "space_group": "P-1", "property": "electric field gradients and quadrupole couplings", "method": {"name": "r²SCAN+rVV10", "program": "dft", "known_error": "In our tests on 74 crystals, 83 quadrupole couplings of various elements lay typically 10% from the measured ones, and within 25% four times in five, though small ones can be far off."}, "notes": ["The gradients are for atoms at rest. Vzz is the tensor's principal value of largest size. A coupling is the size of eQVzz/h, for the isotope's tabulated quadrupole moment Q (Stone, IAEA, INDC(NDS)-0833, 2021). A site's number counts its element's sites in the structure's order.", "Our tests had no ²H. Where water or a CH₃, NH₃ or NH₄ group turns, a measured coupling is an average, and can be far smaller.", "The remaining notes are on the crystal's structure and ground state.", "In a crystal of molecules, the gap in r²SCAN+rVV10 was typically 35 to 45% narrower than by G₀W₀ in our tests."], "caution": "Some of these results are doubtful; see the notes after them.", "values": {"sites": {"C1": {"Vzz_1e21_V_per_m2": 3.89, "asymmetry": 0.2}, "C2": {"Vzz_1e21_V_per_m2": 2.73, "asymmetry": 0.37}, "C3": {"Vzz_1e21_V_per_m2": 2.74, "asymmetry": 0.3}, "C4": {"Vzz_1e21_V_per_m2": 2.88, "asymmetry": 0.15}, "C5": {"Vzz_1e21_V_per_m2": 2.83, "asymmetry": 0.22}, "C6": {"Vzz_1e21_V_per_m2": 2.82, "asymmetry": 0.16}, "C7": {"Vzz_1e21_V_per_m2": 4.14, "asymmetry": 0.3}, "C8": {"Vzz_1e21_V_per_m2": -3.72, "asymmetry": 0.74}, "C9": {"Vzz_1e21_V_per_m2": 2.86, "asymmetry": 0.21}, "H1": {"Vzz_1e21_V_per_m2": 2.62, "asymmetry": 0.07, "isotope": "2H", "quadrupole_coupling_size_MHz": 0.181, "highest_NQR_line_MHz": 0.139}, "H2": {"Vzz_1e21_V_per_m2": 2.88, "asymmetry": 0.07, "isotope": "2H", "quadrupole_coupling_size_MHz": 0.199, "highest_NQR_line_MHz": 0.153}, "H3": {"Vzz_1e21_V_per_m2": 2.66, "asymmetry": 0.06, "isotope": "2H", "quadrupole_coupling_size_MHz": 0.184, "highest_NQR_line_MHz": 0.14}, "H4": {"Vzz_1e21_V_per_m2": 2.53, "asymmetry": 0.04, "isotope": "2H", "quadrupole_coupling_size_MHz": 0.175, "highest_NQR_line_MHz": 0.133}, "H5": {"Vzz_1e21_V_per_m2": 2.83, "asymmetry": 0.07, "isotope": "2H", "quadrupole_coupling_size_MHz": 0.195, "highest_NQR_line_MHz": 0.15}, "H6": {"Vzz_1e21_V_per_m2": 2.71, "asymmetry": 0.06, "isotope": "2H", "quadrupole_coupling_size_MHz": 0.187, "highest_NQR_line_MHz": 0.143}, "H7": {"Vzz_1e21_V_per_m2": 2.85, "asymmetry": 0.07, "isotope": "2H", "quadrupole_coupling_size_MHz": 0.197, "highest_NQR_line_MHz": 0.151}, "H8": {"Vzz_1e21_V_per_m2": 2.91, "asymmetry": 0.07, "isotope": "2H", "quadrupole_coupling_size_MHz": 0.201, "highest_NQR_line_MHz": 0.154}, "H9": {"Vzz_1e21_V_per_m2": 2.6, "asymmetry": 0.08, "isotope": "2H", "quadrupole_coupling_size_MHz": 0.18, "highest_NQR_line_MHz": 0.139}, "H10": {"Vzz_1e21_V_per_m2": 2.58, "asymmetry": 0.05, "isotope": "2H", "quadrupole_coupling_size_MHz": 0.178, "highest_NQR_line_MHz": 0.136}, "O1": {"Vzz_1e21_V_per_m2": 17.8, "asymmetry": 0.92, "Vzz_axis": "at 35° to its shortest bond (to C)", "isotope": "17O", "quadrupole_coupling_size_MHz": 11.0, "highest_NQR_line_MHz": 2.96}, "O2": {"Vzz_1e21_V_per_m2": 17.4, "asymmetry": 0.96, "Vzz_axis": "at 35° to its shortest bond (to C)", "isotope": "17O", "quadrupole_coupling_size_MHz": 10.8, "highest_NQR_line_MHz": 2.87}}}, "structure": {"cell": {"a": 4.272, "b": 8.538, "c": 10.119, "alpha": 71.69, "beta": 86.37, "gamma": 84.4}, "sites": [["C", "2i", 0.0034, 0.2482, 0.0476], ["C", "2i", 0.0381, 0.7365, 0.1019], ["C", "2i", 0.1, 0.1709, 0.6971], ["C", "2i", 0.1307, 0.1549, 0.8373], ["C", "2i", 0.1017, 0.7009, 0.3824], ["C", "2i", 0.2434, 0.6102, 0.1826], ["C", "2i", 0.279, 0.0523, 0.6317], ["C", "2i", 0.2861, 0.7608, 0.7441], ["C", "2i", 0.2735, 0.5919, 0.3225], ["H", "2i", 0.1146, 0.3552, 0.0563], ["H", "2i", 0.1237, 0.6874, 0.4918], ["H", "2i", 0.1558, 0.1375, 0.0976], ["H", "2i", 0.1629, 0.6561, 0.7383], ["H", "2i", 0.2909, 0.0564, 0.8994], ["H", "2i", 0.2908, 0.108, 0.5187], ["H", "2i", 0.3809, 0.528, 0.1342], ["H", "2i", 0.4322, 0.4935, 0.3853], ["H", "2i", 0.5182, 0.0206, 0.67], ["H", "2i", 0.5327, 0.7512, 0.7078], ["O", "2i", 0.1218, 0.9024, 0.6585], ["O", "2i", 0.2995, 0.7584, 0.8828]], "relaxed_in": "r²SCAN+rVV10", "starting_structure": "a measured one from the Crystallography Open Database"}, "ground_state": {"method": "r²SCAN+rVV10", "program": "dft", "energy_above_hull_meV_per_atom": 207, "magnetic_order": "none"}, "notes_on_the_results": {"notes": ["By Löwdin's projections, O1's p orbital along the axis of Vzz holds 1.24 electrons, and the two across it 1.75 each on average; O2's p orbital along the axis of Vzz holds 1.25 electrons, and the two across it 1.74 each on average. These counts move charge from anions to cations, so they compare only between sites with like neighbours, and to about 0.03 electron. In our tests such counts followed large changes of a gradient, but not always those of about 10%.", "Where the asymmetry is near 1, Vzz's sign and axis say little.", "The remaining notes are on the crystal's structure and ground state.", "Its volume ends 8% smaller than in the measured structure from which it began. The calculation leaves out thermal and zero-point expansion."]}, "run_times": {"this_property": ["r²SCAN+rVV10 single point with electric field gradients (42 atoms, 128 k-points): 8 s on 16 vCPUs (AMD EPYC).", "r²SCAN+rVV10 single point (42 atoms, 128 k-points): 20 s on 16 vCPUs (Intel Xeon).", "Together these used 7.5 vCPU-minutes."]}}